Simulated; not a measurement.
{"formula": "Nb9Ni4Si", "space_group": "I4/mcm", "property": "optical response and colour of a metal", "method": {"name": "r²SCAN", "program": "dft", "known_error": "In our tests on 21 metals, its reflectance near 633 nm missed the measured one by 4 percentage points in the median, but by 19 to 28 in copper, TiN and AuAl₂, and in an earlier test by 38 in VN."}, "notes": ["The spectrum is that of independent particles, without local fields or spin–orbit coupling. The free electrons' damping isn't calculated, but taken as 0.1 eV. The transitions between bands are smeared by 0.1 eV, and their lifetimes, which would smooth peaks and dips, are left out.", "A reflectance is a flat surface's at normal incidence, and the colour is that of its mirror reflection in daylight. They and ε are means over polarisations. The film is free-standing and has that mean ε, and the sunlight is AM1.5G. The sphere is far smaller than the wavelength, and a value for a range is a mean over photon energy.", "The lowest plasmon is taken as the first energy at which ε₁ rises through zero with an ε₂ under 2, or under 5 if that zero is sharp. The strongest peak of energy loss can lie far higher. Over 8 eV ε₁ often grazes zero, so the plasmon can be many eV wide, and another zero could have counted. Its energy hasn't been tested against measurement."], "structure": {"cell": {"a": 13.101, "c": 5.014}, "sites": [["Nb", "4b", 0, 0.5, 0.25], ["Nb", "16k", 0.0701, 0.2934, 0], ["Nb", "16k", 0.0831, 0.8381, 0], ["Ni", "8e", 0.25, 0.25, 0.25], ["Ni", "8h", 0.131, 0.631, 0], ["Si", "4a", 0, 0, 0.25]], "relaxed_in": "r²SCAN", "starting_structure": "a guess, made by putting other elements into another crystal's structure, and relaxing or resizing it with learned potentials"}, "values": {"unscreened_plasma_energy_of_free_electrons_eV": 2.19, "least_unscreened_plasma_energy_over_polarisations_eV": 1.72, "polarisation_of_plasmon_and_onset": "along c", "lowest_plasmon_eV": 19.23, "interband_onset_eV": null, "reflectance_percent": {"450 nm": 61, "550 nm": 62, "633 nm": 64, "650 nm": 64}, "permittivity_at_633_nm": {"ε1": -5.3, "ε2": 31}, "interband_ε2": {"0.5 eV": 120, "0.75 eV": 101, "1 eV": 70, "1.25 eV": 55, "1.5 eV": 41, "2 eV": 30, "3 eV": 19, "5 eV": 11}, "plasmonic_quality_−ε1/ε2_at_633_nm": 0.17, "colour_CIELAB": {"L*": 83, "a*": 1, "b*": 1, "C*": 2}, "sunlight_absorbed_by_an_opaque_piece_percent": 33, "daylight_through_a_10_nm_film_percent": 15, "width_of_hyperbolic_range_eV": 0.0, "absorption_of_a_small_sphere_in_water_um2_per_um3": {"400 to 700 nm": 11, "700 to 1350 nm": 3.1}, "mean_interband_ε2_from_800_to_2500_nm": 75}, "ground_state": {"method": "r²SCAN", "program": "dft", "energy_above_hull_meV_per_atom": 29, "magnetic_order": "none"}, "notes_on_the_results": {"notes": ["The free electrons' plasma energy is 2.19 eV (1.7 across c and 2.9 along c). The plasmon is given for light polarised along c, where the crystal conducts best. With the transitions between bands, the lowest plasmon lies at 19.23 eV, where that polarisation's ε₁ rises through zero and ε₂, with the free electrons' part, is 0.91.", "For light polarised along c, the ε₂ of the transitions between bands is already over 1 at 0.3 eV, the lowest energy that is looked at, so no onset is given. A clear window, in which it stays under 1 just above the plasmon, is looked for only where the plasmon lies under 5 eV.", "At 633 nm, depending on the polarisation, it reflects 64% across c and 62% along c, a contrast of 3 points by the unrounded values.", "The absorption of a small sphere of it in water has no strong, clear peak between 0.5 and 5 eV, but rises to 48 μm² per μm³ by 5 eV. The sphere's plasmon needs ε₁ near −3.5 and a small ε₂.", "From 0.3 eV, the lowest energy that is looked at, to 0.86 eV, ε₁ is negative for one polarisation and positive for another. But to count as hyperbolic it has to be larger in size than ε₂ in both, and no such range is 0.05 eV wide. Within that stretch it comes nearest at 0.47 eV, where ε is 39 + 131i across c and −37 + 122i along c."]}, "run_times": {"this_property": ["r²SCAN single point with independent-particle optics (28 atoms, 160 k-points, 80-point k-mesh for the optics, 456 bands, k·p interpolation between the k-points): 2.6 min on 16 vCPUs (Intel Xeon)."]}}